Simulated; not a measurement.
{"formula": "RbBiGeO4", "space_group": "P2_1/m", "property": "band gap", "method": {"name": "HSE06, without phonons or spin–orbit coupling, but for the values that name the coupling", "program": "dft", "known_error": "In our tests on 56 compounds of Tl, Pb or Bi, HSE06 without spin–orbit coupling missed the measured gap by 0.5 eV on average, and was usually too wide."}, "notes": ["HSE06's band edges were sought on its k-mesh, at points where the ground state's bands lie at or near their edges, and where its own levels pointed to a narrower gap. So a place that symmetry doesn't fix is usually taken from those bands, and is only rough.", "The change that spin–orbit coupling makes to the gap is from HSE06 made self-consistent with it.", "In our tests on 16 gaps under 4 eV, HSE06 with the coupling was 0.2 eV narrower than measured on average, and it can be 1 eV narrower in an ionic crystal.", "Coordinates of k are in the reciprocal axes of the conventional cell."], "values": {"band_gap_eV": 4.54, "gap_type": "indirect", "valence_top_at": "near k = (0.5, 0.28, 0)", "conduction_bottom_at": "near k = (0.5, 0.35, −0.44)", "least_direct_gap_eV": 4.57, "least_direct_gap_at": "near k = (0.5, 0.34, 0)", "band_gap_with_spin_orbit_eV": 4.17, "gap_type_with_spin_orbit": "direct, or nearly so", "least_direct_gap_with_spin_orbit_eV": 4.17}, "structure": {"cell": {"a": 6.303, "b": 5.892, "c": 7.606, "beta": 110.43}, "sites": [["Rb", "2e", 0.1987, 0.25, 0.4569], ["Bi", "2e", 0.2769, 0.25, 0.9864], ["Ge", "2e", 0.7652, 0.25, 0.8238], ["O", "2e", 0.9288, 0.25, 0.683], ["O", "2e", 0.9726, 0.25, 0.0555], ["O", "4f", 0.4132, 0.5119, 0.1974]], "relaxed_in": "r²SCAN", "starting_structure": "a calculated one from the Alexandria database"}, "ground_state": {"method": "r²SCAN", "program": "dft", "energy_above_hull_meV_per_atom": 25, "band_gap_eV": 3.77, "band_gap_with_spin_orbit_eV": 3.4, "magnetic_order": "none"}, "run_times": {"this_property": ["HSE06 single point with band energies, 2 runs (14 atoms): 11 s (18 k-points, bands at 5 k-points) and 19 s (24 k-points, bands at 8 k-points) on 16 vCPUs.", "HSE06+SOC single point with band energies (14 atoms, 18 k-points, bands at 5 k-points): 71 s on 16 vCPUs (AMD EPYC).", "Together these used 27 vCPU-minutes."]}}